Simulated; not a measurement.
{"formula": "K3MgIn3Br8", "space_group": "R-3m", "property": "band gap", "method": {"name": "HSE06, without phonons or spin–orbit coupling, but for the values that name the coupling", "program": "dft", "known_error": "In our tests on 31 oxides and halides of Zn, Cd, Ga, In, Ge, Sn or Sb, HSE06's gap was nearly always narrower than the measured one, by 0.55 eV on average."}, "notes": ["Coordinates of k are in the reciprocal axes of the conventional cell."], "values": {"band_gap_eV": 3.62, "gap_type": "direct", "valence_top_at": "zone-boundary point k = (0, 0, 1.5)", "conduction_bottom_at": "zone-boundary point k = (0, 0, 1.5)", "least_direct_gap_eV": 3.62, "band_gap_with_spin_orbit_eV": 3.58}, "structure": {"cell": {"a": 9.118, "c": 22.707}, "sites": [["K", "9d", 0.5, 0, 0.5], ["Mg", "3b", 0, 0, 0.5], ["In", "9e", 0.5, 0, 0], ["Br", "6c", 0, 0, 0.2478], ["Br", "18h", 0.1406, 0.8594, 0.5692]], "relaxed_in": "r²SCAN+rVV10", "starting_structure": "a calculated one from the Alexandria database"}, "ground_state": {"method": "r²SCAN+rVV10", "program": "dft", "energy_above_hull_meV_per_atom": 62, "band_gap_eV": 3.15, "magnetic_order": "none"}, "notes_on_the_results": {"notes": ["The gap with spin–orbit coupling is HSE06's, less the 0.04 eV that the coupling takes from the gap in r²SCAN on this structure."]}, "run_times": {"this_property": ["HSE06 single point with band energies (15 atoms, 2×2×2 k-mesh, bands at 2 k-points): 33 s on 16 vCPUs (Intel Xeon).", "r²SCAN single point, 2 runs (15 atoms): 6 s (16 k-points) and 12 s (4×4×4 k-mesh) on 4 vCPUs (Intel Xeon).", "r²SCAN single point with band energies (15 atoms, 16 k-points, bands at 28 k-points): 13 s on 16 vCPUs (AMD EPYC).", "r²SCAN single point with band energies (15 atoms, 16 k-points, bands at 14 k-points): 12 s on 4 vCPUs (Intel Xeon).", "r²SCAN+SOC single point with band energies (15 atoms, 16 k-points, with a search for the band edges over many further k-points): 18 s on 16 vCPUs (Intel Xeon).", "Together these used 19 vCPU-minutes.", "Of these, the runs added for a study of the band edges with spin–orbit coupling (methods run: r²SCAN, r²SCAN+SOC) used 10 vCPU-minutes.", "A calculation may also rest on runs that weren't added for it."]}}